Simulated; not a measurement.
{"formula": "CuAu7", "space_group": "Fm-3m", "property": "relaxed structure and formation energy", "method": {"name": "r²SCAN", "program": "dft", "known_error": "On alloys and other crystals with few anions or none in our tests, it missed measured formation enthalpies by 0.05 eV per atom and volumes by 1.5% on average. Its competing phases and elements may have used any of our builds. Put on one zero, their energies agreed within 0.13 meV per atom in nine of ten, but about one magnetic run in fifty ended in another state."}, "notes": ["A learned potential took the relaxation's first steps, and DFT finished it. No distortion of lower symmetry was looked for, except any that an order of spins or orbitals brings, so the crystal may be unstable against one.", "The values with spin–orbit coupling rest on a further run, with no atom moved. All the others leave it out.", "The hull is built from a list of measured and predicted phases of these elements, in the same method. Most of those were relaxed by a learned potential and then loosely by DFT, which in a few left the potential's cell as it was.", "In our tests the cohesive energies of 22 transition metals missed by 0.4 eV per atom on average, and a compound carries its elements' errors in proportion.", "The states at the Fermi level are averaged over about 0.1 eV.", "A label such as Au1 counts that element's sites, in the structure's order.", "The formation energy is relative to fcc Cu and fcc Au.", "Our list of phases has no other structure of this formula, so none was compared."], "structure": {"cell": {"a": 8.146}, "sites": [["Cu", "4a", 0, 0, 0], ["Au", "4b", 0.5, 0.5, 0.5], ["Au", "24d", 0, 0.25, 0.25]], "relaxed_in": "r²SCAN", "before_relaxation": {"source": "a calculated one from the Alexandria database", "space_group": "Fm-3m", "cell": {"a": 8.256}, "sites": [["Cu", "4a", 0, 0, 0], ["Au", "4b", 0.5, 0.5, 0.5], ["Au", "24d", 0, 0.25, 0.25]]}}, "values": {"formation_energy_eV_per_atom": 0.005, "energy_above_hull_meV_per_atom": 22, "cohesive_energy_eV_per_atom": 3.48, "band_gap_eV": 0.0, "states_at_fermi_level_per_eV_per_atom": 0.26, "unenhanced_sommerfeld_coefficient_mJ_per_K2_per_mol_of_atoms": 0.62, "density_g_per_cm3": 17.72, "volume_Å3_per_atom": 16.89, "magnetic_order": "none", "formation_energy_with_spin_orbit_eV_per_atom": 0.0, "band_gap_with_spin_orbit_eV": 0.0, "states_at_fermi_level_with_spin_orbit_per_eV_per_atom": 0.27, "dimensions_of_bonding": 3, "is_polar": false, "nearest_neighbours_Å": {"Au–Au": 2.88, "Cu–Au": 2.88}, "neighbours": {"Cu": "12 Au at 2.88 Å [cuboctahedron]", "Au1": "12 Au at 2.88 Å [cuboctahedron]", "Au2": "2 Cu at 2.88 Å and 10 Au at 2.88 Å [cuboctahedron]"}, "lowest_mixture_of_other_formulas": [{"formula": "Au", "share_of_atoms": 0.625}, {"formula": "CuAu2", "space_group": "I4/mmm", "share_of_atoms": 0.375, "formation_energy_eV_per_atom": -0.046, "structure_is_from": "Alexandria"}], "energy_above_that_mixture_meV_per_atom": 22}, "notes_on_the_results": {"notes": ["The relaxed crystal is itself among the listed phases, one from Alexandria.", "No lower state came from starting with parallel spins.", "Its electrons could fill whole bands, but these overlap the next by at least 1.68 eV."]}, "run_times": {"relaxation_and_ground_state": ["The learned potential PET-MAD, first guess at the structure, which DFT may not use (8 atoms): 12 s on 4 vCPUs (AMD EPYC).", "r²SCAN single point, 5 runs (8 atoms): from 5 s (6×6×6 k-mesh, light settings) to 8 s (9×9×9 k-mesh) on 4 vCPUs (AMD EPYC), summing to 34 s.", "r²SCAN relaxation (8 atoms, 7×7×7 k-mesh, 5 steps): 10 s on 4 vCPUs (AMD EPYC).", "r²SCAN single point with band energies (8 atoms, 7×7×7 k-mesh, bands at 72 k-points): 10 s on 4 vCPUs (AMD EPYC).", "r²SCAN single point with density of states (8 atoms, 5×5×5 k-mesh, 10×10×10 k-mesh for the density of states): 8 s on 4 vCPUs (AMD EPYC).", "r²SCAN+SOC single point with density of states (8 atoms, 5×5×5 k-mesh, 10×10×10 k-mesh for the density of states): 9 s on 16 vCPUs (AMD EPYC).", "Together these used 7.3 vCPU-minutes."]}}